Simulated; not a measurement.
{"material": "amorphous Sn₅₂Zn₄₈ oxide", "family": "amorphous oxide semiconductors", "design": {"base": "Sn", "second": "Zn", "second_percent": 48, "third": null, "third_percent": 0, "fourth": null, "fourth_percent": 0}, "nominal_atomic_percent": {"O": 60.32, "Sn": 20.63, "Zn": 19.05}, "method": "One cell of this glass, which learned potentials quenched from the melt and DFT then relaxed. One cell's values scatter about the glass's. Springs kept the hot anions from pairing. So fast a quench leaves more disorder than a real glass has, and the composition may really crystallise or unmix. VASP then calculated the cells in r²SCAN+rVV10 at one k-point, without spin. A cell counts as relaxed if no force is over 0.15 eV/Å. A learned potential proposes how the ions follow a strain or a field, and directions in which it slides are pinned. That can leave one cell's modulus a fifth too high. The moduli are Voigt's averages, an upper bound. Neighbours are counted within 1.32 times the cation's usual distance to its three nearest anions, and their means are over the cations. The mean bond length averages each kind of bond's median. The formation energy is from the elements' crystals and molecules, whose runs had their own cutoff and k-meshes, with no correction. The electrons' responses are plain r²SCAN's. ε∞ is from our DFT code, by perturbation theory on a 3×3×3 mesh, with the cells as VASP had relaxed them. The ions' part of κ is VASP's, with Born charges from a finite field at one k-point. The spectrum is VASP's, of independent electrons on a 3×3×3 mesh, with the empty bands raised by HSE06's shift. Tauc's line is fitted where α is 30,000 to 200,000 per cm, and no gap is given where it ends well below the cells' lowest transitions. The index is at 633 nm, from our DFT code's ε∞, with that spectrum's dispersion.", "check_against_measurements": {"summary": "Against measurements on dense films and bulk glasses of oxides and oxynitrides, this method's mean error, and its root-mean-square error in a change, were: density 1% low and 5% (45 cases); Young's modulus 18% low and 21% (29 cases); index 1% high and 3% (34 cases); dielectric constant κ 3% low and 37% (76 cases); Tauc gap 13% low and 23% (31 cases, and 1 with no value). Over amorphous materials of all sorts, they were 1% high and 2% for 50 bond lengths, and 1% high and 13% for 53 coordination numbers. No formation energy or thermal conductivity was compared. Those cases had ε∞ from VASP's finite field at one k-point, so the index and κ with our DFT code's ε∞ haven't been compared with measurements.", "properties": {"density": {"bar": "met", "least_change_taken_as_resolved": "12%"}, "Young's modulus": {"bar": "missed, with an error in a change of 21% (23% among films), against a bar of 11% and 64% for predicting no change", "least_change_taken_as_resolved": "26%"}, "refractive index": {"bar": "missed, with an error in a change of 4.1% among films, against a bar of 3.5% and 19% for predicting no change", "least_change_taken_as_resolved": "7%"}, "dielectric constant κ": {"bar": "missed, with an error in a change of 37% (45% among films), against a bar of 15% and 90% for predicting no change", "least_change_taken_as_resolved": "57%"}, "mean bond length": {"bar": "missed, with an error in a change of 2.7% among films, against a bar of 2% and 22% for predicting no change", "least_change_taken_as_resolved": "4%"}, "mean coordination number": {"bar": "missed, with an error in a change of 13% (15% among films), against a bar of 10% and 69% for predicting no change", "least_change_taken_as_resolved": "17%"}}}, "atoms_in_the_cell": {"O": 59, "Sn": 20, "Zn": 19}, "density_g_per_cm3": 6.26, "youngs_modulus_gpa": 109.97, "mean_coordination": 5.154, "mean_bond_length_angstrom": 2.041, "formation_energy_ev_per_atom": -1.687, "static_dielectric_constant": 14.211, "refractive_index": 2.116, "bulk_modulus_gpa": 114.49, "shear_modulus_gpa": 41.036, "electronic_dielectric_constant": 4.253, "hse06_gap_between_levels_at_gamma_ev": 2.424, "failures": [], "structure_from_the_learned_potential": {"cubic_cell_side_angstrom": 10.675, "positions_angstrom": {"O": [[8.711, 3.183, 1.436], [3.763, 9.154, 4.804], [3.685, 8.515, 7.918], [4.386, 1.198, 4.38], [4.021, 5.062, 8.395], [5.707, 7.245, 6.981], [4.62, 3.887, 2.525], [8.86, 9.885, 8.62], [1.223, 8.631, 5.146], [9.164, 9.234, 4.737], [0.844, 3.09, 1.393], [2.052, 3.496, 3.693], [9.286, 2.422, 9.579], [1.036, 3.956, 6.487], [1.241, 9.576, 7.942], [6.633, 10.309, 6.683], [8.728, 0.056, 0.75], [8.335, 7.816, 6.905], [6.654, 0.501, 9.865], [2.575, 1.239, 2.142], [4.151, 6.645, 10.52], [4.21, 7.232, 2.763], [4.078, 1.341, 9.491], [2.049, 1.604, 7.644], [1.535, 6.541, 8.563], [6.597, 3.437, 10.104], [5.938, 8.723, 9.674], [5.195, 10.319, 2.318], [7.901, 0.598, 3.585], [0.039, 6.722, 6.474], [8.725, 6.163, 4.323], [6.899, 6.097, 9.407], [0.039, 0.307, 2.504], [1.108, 4.081, 9.505], [10.089, 8.182, 2.598], [7.479, 4.884, 6.743], [6.12, 2.72, 7.638], [0.458, 9.072, 0.136], [3.968, 3.426, 6.006], [9.392, 5.115, 9.033], [3.286, 9.742, 0.025], [6.149, 1.907, 1.439], [6.921, 5.446, 2.058], [5.729, 5.446, 4.893], [1.04, 6.313, 3.71], [1.395, 1.247, 5.017], [6.394, 8.287, 4.723], [6.837, 2.734, 4.506], [1.731, 6.483, 0.796], [9.666, 5.565, 1.187], [4.163, 0.193, 7.009], [9.9, 3.28, 4.064], [1.301, 0.747, 10.032], [8.888, 7.684, 10.36], [3.413, 3.726, 10.674], [7.42, 8.672, 1.711], [9.341, 1.066, 6.378], [2.322, 9.041, 2.449], [2.939, 6.626, 5.86]], "Sn": [[7.211, 6.636, 5.637], [7.671, 9.382, 10.306], [2.871, 3.301, 1.888], [10.595, 7.309, 0.872], [1.717, 7.831, 7.031], [3.155, 1.622, 5.906], [2.641, 7.611, 4.051], [2.589, 5.494, 9.893], [10.252, 7.486, 4.618], [1.555, 10.423, 1.119], [10.111, 3.89, 0.036], [2.935, 10.426, 8.707], [5.96, 3.773, 5.956], [7.827, 1.869, 0.166], [5.091, 9.03, 6.246], [6.047, 1.282, 3.298], [8.57, 9.845, 6.599], [8.919, 9.835, 2.657], [0.639, 2.063, 3.269], [5.198, 7.035, 8.881]], "Zn": [[7.619, 4.257, 8.628], [5.926, 0.854, 8.059], [5.223, 5.64, 3.087], [4.869, 3.287, 9.143], [4.947, 0.304, 0.374], [8.616, 6.869, 8.542], [6.045, 3.93, 1.194], [3.471, 10.448, 3.341], [7.592, 6.421, 0.588], [5.846, 8.526, 2.887], [2.927, 4.891, 6.697], [8.69, 4.701, 2.85], [0.818, 4.667, 4.705], [2.133, 2.427, 9.488], [8.619, 2.013, 4.872], [0.175, 5.153, 7.764], [0.358, 1.979, 6.666], [10.581, 10.255, 9.267], [3.306, 7.926, 1.017]]}}, "structure_relaxed_by_dft": {"cubic_cell_side_angstrom": 10.655, "positions_angstrom": {"O": [[8.701, 3.161, 1.435], [3.75, 9.128, 4.803], [3.663, 8.487, 7.906], [4.39, 1.189, 4.393], [4.016, 5.059, 8.378], [5.701, 7.237, 6.964], [4.633, 3.84, 2.538], [8.834, 9.884, 8.599], [1.213, 8.621, 5.142], [9.146, 9.223, 4.724], [0.848, 3.081, 1.392], [2.054, 3.493, 3.699], [9.31, 2.379, 9.564], [1.031, 3.941, 6.481], [1.222, 9.565, 7.931], [6.624, 10.299, 6.655], [8.719, 0.044, 0.742], [8.33, 7.806, 6.886], [6.64, 0.499, 9.845], [2.591, 1.237, 2.136], [4.156, 6.637, 10.511], [4.196, 7.207, 2.757], [4.065, 1.348, 9.477], [2.041, 1.603, 7.636], [1.519, 6.538, 8.566], [6.604, 3.42, 10.07], [5.92, 8.729, 9.596], [5.18, 10.301, 2.318], [7.877, 0.594, 3.571], [0.035, 6.703, 6.465], [8.704, 6.15, 4.312], [6.886, 6.096, 9.402], [0.036, 0.309, 2.494], [1.117, 4.081, 9.495], [10.054, 8.156, 2.588], [7.472, 4.879, 6.723], [6.107, 2.712, 7.611], [0.465, 9.056, 0.136], [3.958, 3.421, 5.998], [9.369, 5.087, 9.021], [3.29, 9.723, 0.026], [6.14, 1.898, 1.419], [6.906, 5.437, 2.057], [5.703, 5.446, 4.887], [1.031, 6.301, 3.694], [1.387, 1.234, 5.007], [6.383, 8.285, 4.711], [6.828, 2.743, 4.487], [1.742, 6.463, 0.813], [9.649, 5.549, 1.18], [4.15, 0.184, 7.004], [9.882, 3.285, 4.056], [1.301, 0.752, 10.024], [8.888, 7.679, 10.323], [3.426, 3.733, 0.013], [7.395, 8.638, 1.682], [9.316, 1.072, 6.365], [2.309, 9.019, 2.453], [2.929, 6.614, 5.849]], "Sn": [[7.194, 6.629, 5.621], [7.651, 9.358, 10.27], [2.871, 3.297, 1.893], [10.586, 7.29, 0.867], [1.711, 7.82, 7.028], [3.143, 1.62, 5.902], [2.629, 7.591, 4.044], [2.592, 5.491, 9.883], [10.227, 7.475, 4.611], [1.559, 10.402, 1.123], [10.098, 3.876, 0.034], [2.921, 10.404, 8.698], [5.945, 3.771, 5.938], [7.826, 1.854, 0.155], [5.082, 9.02, 6.236], [6.028, 1.293, 3.283], [8.558, 9.835, 6.583], [8.901, 9.816, 2.644], [0.64, 2.061, 3.265], [5.186, 7.018, 8.861]], "Zn": [[7.592, 4.26, 8.601], [5.915, 0.849, 8.045], [5.205, 5.614, 3.075], [4.859, 3.275, 9.124], [4.935, 0.323, 0.387], [8.606, 6.852, 8.522], [6.048, 3.923, 1.178], [3.461, 10.427, 3.353], [7.592, 6.427, 0.602], [5.832, 8.504, 2.874], [2.903, 4.877, 6.679], [8.667, 4.688, 2.847], [0.791, 4.657, 4.7], [2.136, 2.427, 9.473], [8.599, 2.01, 4.852], [0.167, 5.135, 7.752], [0.347, 1.968, 6.672], [10.546, 10.26, 9.266], [3.317, 7.921, 1.018]]}}, "run_times": ["melt and quench on the learned potential PET-MAD-S 1.6, 3 runs (101 atoms): 8,830 to 10,405 s each on 4 vCPUs (AMD EPYC).", "r²SCAN response to a field in our DFT code, 4 runs (98 to 101 atoms): 26 to 30 s each on one H100."]}